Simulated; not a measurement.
{"formula": "Cr3SeBr7", "space_group": "P3m1", "property": "relaxed structure and formation energy", "method": {"name": "r²SCAN+U+rVV10 (U = 1 eV on Cr)", "program": "dft", "known_error": "On oxides and halides with a U in our tests, it missed measured formation enthalpies by 0.03 eV per atom and volumes by 2% on average. Its competing phases and elements may have used any of our builds. Put on one zero, their energies agreed within 0.13 meV per atom in nine of ten, but about one magnetic run in fifty ended in another state."}, "notes": ["A learned potential took the relaxation's first steps, and DFT finished it. No distortion of lower symmetry was looked for, except any that an order of spins or orbitals brings, so the crystal may be unstable against one.", "The hull is built from a list of measured and predicted phases of these elements, in the same method. Most of those were relaxed by a learned potential and then loosely by DFT, which in a few left the potential's cell as it was.", "The energies of the metals with a U, and of O₂, F₂ and Cl₂, each have a shift that is fitted to measured formation enthalpies.", "A label such as Br1 counts that element's sites, in the structure's order.", "Our list of phases has no other structure of this formula, so none was compared.", "In our tests on five chlorides and bromides, the gap in r²SCAN with a U was up to 1.5 eV too narrow.", "r²SCAN+U+rVV10 can choose the wrong magnetic order, or give one to a crystal that really has none."], "values": {"formation_energy_eV_per_atom": -0.943, "energy_above_hull_meV_per_atom": 12, "band_gap_eV": 1.67, "gap_is_direct": false, "least_direct_gap_eV": 1.79, "density_g_per_cm3": 4.71, "volume_Å3_per_atom": 25.45, "magnetic_order": "ferromagnetic", "kind_of_order_is_decided_in_this_method": true, "net_moment_μB_per_formula_unit": 9.0, "dimensions_of_bonding": 2, "is_polar": true, "nearest_neighbours_Å": {"Cr–Se": 2.48, "Cr–Br": 2.52}, "neighbours": {"Cr": "1 Se at 2.48 Å and 5 Br (4 at 2.52 and 1 at 2.62 Å) [CrSeBr₅ octahedron, angles 87 to 94°]", "Se": "3 Cr at 2.48 Å", "Br1": "3 Cr at 2.62 Å", "Br2": "2 Cr at 2.52 Å (95° apart)", "Br3": "2 Cr at 2.52 Å (91° apart)"}, "shortest_distances_of_other_pairs_Å": {"Cr–Cr": 3.58}, "lowest_mixture_of_other_formulas": [{"formula": "CrBr3", "space_group": "R-3", "share_of_atoms": 0.727, "formation_energy_eV_per_atom": -0.996, "structure_is_from": "the Materials Project"}, {"formula": "CrSeBr", "space_group": "P3m1", "share_of_atoms": 0.273, "formation_energy_eV_per_atom": -0.844, "structure_is_from": "our own calculations"}], "energy_above_that_mixture_meV_per_atom": 12}, "structure": {"cell": {"a": 7.299, "c": 6.068}, "sites": [["Cr", "3d", 0.1636, 0.8364, 0], ["Se", "1a", 0, 0, 0.2269], ["Br", "1b", "1/3", "2/3", 0.7516], ["Br", "3d", 0.4959, 0.5041, 0.2305], ["Br", "3d", 0.8378, 0.1622, 0.7618]], "relaxed_in": "r²SCAN+U+rVV10 (U = 1 eV on Cr)", "before_relaxation": {"source": "a calculated one, made by putting other elements into a structure from the Materials Project or the Crystallography Open Database and relaxing it with the learned potential PET-OMat", "space_group": "P3m1", "cell": {"a": 7.396, "c": 6.711}, "sites": [["Cr", "3d", 0.1634, 0.8366, 0], ["Se", "1a", 0, 0, 0.2008], ["Br", "1b", "1/3", "2/3", 0.7729], ["Br", "3d", 0.4933, 0.5067, 0.2064], ["Br", "3d", 0.8405, 0.1595, 0.7858]]}}, "notes_on_the_results": {"notes": ["Through its 1 Se and 5 Br, Cr shares edges with 4 Cr.", "The strongest bonds, judged by their lengths, form layers, and the shortest contact between those is Br–Br at 3.77 Å.", "The formation energy is relative to Cr's fitted energy, trigonal Se and solid Br₂.", "Occupations of the d shells' natural orbitals, out of 1 for each spin, with U = 1 eV on Cr: Cr, majority 0.99 × 3, 0.51, 0.42 and minority 0.25, 0.24, 0.08, 0.06 × 2.", "The band gap is indirect, from K to L. Both edges of the gap belong to the majority spin. The least direct gap within one spin lies at a point near k = (0.37, 0.17, 0.05). Here k is in the reciprocal axes of the conventional cell."]}, "run_times": {"relaxation_and_ground_state": ["r²SCAN+U+rVV10 single point, 5 runs: from 5 s (11 atoms, 48 k-points, light settings) to 15 s (11 atoms, 48 k-points, spin-polarised, light settings) on 4 vCPUs (AMD EPYC), summing to 54 s.", "r²SCAN+U+rVV10 single point, 13 runs (spin-polarised, light settings): from 6 s (11 atoms, 5×5×5 k-mesh) to 28 s (22 atoms, 72 k-points) on 16 vCPUs, summing to 2.9 min.", "r²SCAN+U+rVV10 relaxation, 4 runs (spin-polarised): from 7 s (11 atoms, 48 k-points, 2 steps) to 22 s (22 atoms, 75 k-points, 3 steps) on 16 vCPUs (AMD EPYC), summing to 54 s.", "r²SCAN+U+rVV10 single point with band energies, 3 runs (11 atoms, 150 k-points, spin-polarised): from 17 s (bands at 31 k-points) to 29 s (bands at 42 k-points) on 16 vCPUs, summing to 67 s.", "Together these used 82 vCPU-minutes."]}}